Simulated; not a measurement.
{"formula": "CsK2MoS4", "space_group": "Fmm2", "property": "relaxed structure and formation energy", "method": {"name": "r²SCAN+rVV10", "program": "dft"}, "notes": ["A learned potential took the relaxation's first steps, and DFT finished it. No distortion of lower symmetry was looked for, except any that an order of spins or orbitals brings, so the crystal may be unstable against one.", "The hull is built from a list of measured and predicted phases of these elements, in the same method. Most of those were relaxed by a learned potential and then loosely by DFT, which in a few left the potential's cell as it was.", "In our tests the cohesive energies of 22 transition metals missed by 0.4 eV per atom on average, and a compound carries its elements' errors in proportion.", "A label such as S1 counts that element's sites, in the structure's order.", "The formation energy is relative to bcc Cs, bcc K, bcc Mo and orthorhombic S₈.", "Our list of phases has no other structure of this formula, so none was compared.", "Its gap is called direct or indirect in the zone of the magnetic cell, which is 4 times as large as the crystal's primitive cell and folds its bands.", "r²SCAN+rVV10 can choose the wrong magnetic order, or give one to a crystal that really has none."], "caution": "Some of these results are doubtful; see the notes after them.", "values": {"formation_energy_eV_per_atom": -1.163, "energy_above_hull_meV_per_atom": 42, "cohesive_energy_eV_per_atom": 3.78, "band_gap_eV": 0.11, "gap_is_direct": false, "least_direct_gap_eV": 0.19, "density_g_per_cm3": 2.97, "volume_Å3_per_atom": 30.47, "magnetic_order": "antiferromagnetic", "kind_of_order_is_decided_in_this_method": true, "net_moment_μB_per_formula_unit": 0.0, "dimensions_of_bonding": 3, "is_polar": true, "nearest_neighbours_Å": {"Mo–S": 2.22, "K–S": 3.05, "Cs–S": 3.36}, "neighbours": {"Cs": "8 S (6 at 3.36 to 3.57 and 2 at 4.08 Å) and 4 K at 3.94 Å [CsS₈ triangular dodecahedron]", "K": "6 S (2 at 3.05, 2 at 3.37 and 2 at 3.43 Å)", "Mo": "4 S (2 at 2.22 and 2 at 2.27 Å) [MoS₄ tetrahedron, angles 106 to 118°]", "S1": "1 Mo at 2.27 Å, 4 K (2 at 3.37 and 2 at 3.43 Å) and 2 Cs at 3.57 and 4.08 Å", "S2": "1 Mo at 2.22 Å, 2 K at 3.05 Å and 2 Cs at 3.36 and 3.47 Å"}, "shortest_distances_of_other_pairs_Å": {"K–Mo": 3.94}, "lowest_mixture_of_other_formulas": [{"formula": "K3MoS4", "space_group": "Pnma", "share_of_atoms": 0.667, "formation_energy_eV_per_atom": -1.183, "structure_is_by_analogy": true}, {"formula": "Cs3MoS4", "space_group": "Pnma", "share_of_atoms": 0.333, "formation_energy_eV_per_atom": -1.249, "structure_is_by_analogy": true}], "energy_above_that_mixture_meV_per_atom": 42}, "structure": {"cell": {"a": 9.982, "b": 11.701, "c": 8.349}, "sites": [["Cs", "4a", 0, 0, 0], ["K", "8b", 0.25, 0.25, 0.1024], ["Mo", "4a", 0, 0, 0.4986], ["S", "8c", 0, 0.1659, 0.3586], ["S", "8d", 0.1782, 0, 0.6587]], "relaxed_in": "r²SCAN+rVV10", "before_relaxation": {"source": "a calculated one from the Alexandria database", "space_group": "Fmm2", "cell": {"a": 10.136, "b": 12.011, "c": 8.604}, "sites": [["Cs", "4a", 0, 0, 0], ["K", "8b", 0.25, 0.25, 0.1277], ["Mo", "4a", 0, 0, 0.5029], ["S", "8c", 0, 0.1617, 0.3657], ["S", "8d", 0.177, 0, 0.6589]]}}, "notes_on_the_results": {"notes": ["In its magnetic order, a distortion strains the crystal by up to 0.3% and shifts atoms by up to 0.07 Å, which is averaged out in the structure that is given.", "Calculated moments can open a gap as narrow as this crystal's in one that is really a metal, as r²SCAN's do in TaSe₂, though a real gap may also be wider."], "on_the_method": {"known_error": "On compounds with a large volume per atom in our tests, it missed measured formation enthalpies by 0.06 eV per atom and volumes by 1.7% on average. Its competing phases and elements may have used any of our builds. Put on one zero, their energies agreed within 0.13 meV per atom in nine of ten, but about one magnetic run in fifty ended in another state."}}, "run_times": {"relaxation_and_ground_state": ["The learned potential PET-MAD, first guess at the structure, which DFT may not use (8 atoms): 19 s on 4 vCPUs (Intel Xeon).", "r²SCAN+rVV10 single point, 2 runs (8 atoms): 19 s (6×6×6 k-mesh, light settings) and 26 s (36 k-points, spin-polarised) on 4 vCPUs (Intel Xeon).", "r²SCAN+rVV10 single point, 15 runs (spin-polarised): from 9 s (8 atoms, 192 k-points, light settings) to 5.8 min (32 atoms, 64 k-points, light settings) on 16 vCPUs (Intel Xeon), summing to 18 min.", "r²SCAN+rVV10 relaxation, 2 runs (spin-polarised): 28 s (8 atoms, 192 k-points, 6 steps) and 7.7 min (32 atoms, 45 k-points, 8 steps) on 16 vCPUs (Intel Xeon).", "r²SCAN+rVV10 single point with band energies, 2 runs (32 atoms, 128 k-points, spin-polarised): 5.0 min (bands at 38 k-points) and 8.1 min (bands at 84 k-points) on 16 vCPUs (Intel Xeon).", "Together these used 11 vCPU-hours."]}}